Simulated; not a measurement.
{"formula": "TiNiRh2", "space_group": "P4/mmm", "property": "magnetic moments under pressure", "method": {"name": "r²SCAN, from cells of slightly less and more volume with the shape and atoms relaxed, at 0 K", "program": "dft", "known_error": "In our tests of r²SCAN on three strongly magnetic metals, the net moment's fall with pressure was within 12% of the measured one in two of them, but three times too small in YFe₂, and in 29 crystals whose d ln m/d ln V was 1 or more, another meta-GGA found no magnetic order in half, and typically differed by a factor of two in the rest."}, "caution": "The crystal's structure or ground state is in some doubt; see the notes after the results.", "structure": {"cell": {"a": 3.824, "c": 3.594}, "sites": [["Ti", "1a", 0, 0, 0], ["Ni", "1c", 0.5, 0.5, 0], ["Rh", "2e", 0, 0.5, 0.5]], "relaxed_in": "r²SCAN", "starting_structure": "a calculated one from the Alexandria database"}, "values": {"log_moment_slope_with_log_volume": null, "hydrostatic_bulk_modulus_GPa": 228}, "ground_state": {"method": "r²SCAN", "program": "dft", "energy_above_hull_meV_per_atom": 3, "magnetic_order": "antiferromagnetic", "kind_of_order_is_decided_in_this_method": false}, "notes_on_the_results": {"notes": ["With 0.5% less and more volume (steps of 0.005 in ln V), and the shape and atoms relaxed, in the same magnetic order, the pressure changes by +1.154 and −1.127 GPa, which is a bulk modulus of 228 GPa. Each 1% of volume changes a by 0.33% and c by 0.33%.", "The usual steps of 2%, with a looser tolerance on the forces, were set aside, since a cell's spin density had fallen by over half, or doubled. That may be the crystal's own response, in which case these results hold only for small changes of volume, or it may be numerical, as where a run ends in a higher electronic state.", "The three cells that give the values were all relaxed in the DFT code. The run times, inputs and messages also cover those of the larger steps.", "The remaining notes are on the crystal's structure and ground state.", "The magnetic order is undecided, since the lowest states are too close to rank with confidence. Only some starts reach its moments, and DFT often gives such a metal moments that the real one lacks, so this one's may not be real."]}, "run_times": {"this_property": ["r²SCAN relaxation in a fixed cell, 9 runs (16 atoms, 486 k-points, spin-polarised): from 43 s (1 step) to 74 s (3 steps) on 16 vCPUs (AMD EPYC), summing to 8.6 min.", "r²SCAN relaxation in a fixed cell, 3 runs (16 atoms, 486 k-points, spin-polarised): from 1.7 min (1 step) to 3.8 min (2 steps) on 4 vCPUs (Intel Xeon), summing to 9.2 min.", "Together these used 2.9 vCPU-hours."]}}